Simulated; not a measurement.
{"formula": "ErPO4", "space_group": "I4_1/amd", "property": "relaxed structure and ground state", "method": {"name": "rVV10", "program": "VASP 6.6.1", "in_general": "The crystal is relaxed with density functional theory in VASP, a plane-wave PAW code, using rVV10, a nonlocal van der Waals functional, with spin. DFT starts from a learned potential's guess (PET-MAD or PET-OMat) where that lies near the starting structure, and from the starting structure too where the guess goes far. A few collinear magnetic orders are tried wherever a moment survives, and the relaxation keeps the starting symmetry unless such an order lowers it. All this is at 0 K, for perfectly ordered crystals, without zero-point energy, spin–orbit coupling or a Hubbard U. VASP gives the energies, forces and stresses, and our own optimiser moves the atoms and the cell, with the stress corrected for the finite cutoff.", "caveats": ["Holding 4f in the core can leave false steps in formation energy against La and Lu, which keep it in the valence. We haven't measured them in rVV10. A frozen 4f shell overstates the lanthanides' contraction. In our r²SCAN tests against measured cells, insulators' volumes were typically 2% too large with Pr or Nd and 1 to 2% too small with Dy to Tm, against 0.5% too large with Y, La or Lu.", "Our PAW files hold the 4f electrons of Er in the core, as those of a trivalent ion, so its 4f moments and levels are left out unless a method treats that shell by name."]}, "notes": ["Er is calculated as trivalent, with its 4f electrons held in the core, so their moment and levels are left out.", "Holding 4f in the core can leave false steps in formation energy against La and Lu, which keep it in the valence. We haven't measured them in rVV10. A frozen 4f shell overstates the lanthanides' contraction. In our r²SCAN tests against measured cells, insulators' volumes were typically 2% too large with Pr or Nd and 1 to 2% too small with Dy to Tm, against 0.5% too large with Y, La or Lu."], "structure": {"origin_choice": 2, "cell": {"a": 6.892, "c": 6.067}, "sites": [["Er", "4a", 0, 0.75, 0.125], ["P", "4b", 0, 0.25, 0.375], ["O", "16h", 0, 0.0737, 0.2139]], "relaxed_in": "rVV10", "starting_structure": "a measured one from the Crystallography Open Database", "before_relaxation": {"space_group": "I4_1/amd", "origin_choice": 2, "cell": {"a": 6.851, "c": 5.997}, "sites": [["Er", "4a", 0, 0.75, 0.125], ["P", "4b", 0, 0.25, 0.375], ["O", "16h", 0, 0.0743, 0.216]]}}, "values": {"volume_Å3_per_atom": 12.01, "density_g_per_cm3": 6.04, "formation_energy_eV_per_atom": -3.165, "band_gap_eV": 5.66, "least_direct_gap_eV": 5.66, "magnetic_order_without_4f_moments": "none"}, "measured": ["Measured at an unlisted temperature: a = 6.851 Å and c = 5.997 Å (Ni et al., American Mineralogist 80, 21, 1995; COD 9001658). The relaxed volume is 2.4% larger. In the measured cell, the relaxed fractional coordinates put every atom within 0.02 Å of its measured place."], "notes_on_the_results": {"notes": ["Relaxed ErPO₄: space group I4_1/amd, 12 atoms in the primitive cell, 12.01 Å³ per atom, 6.04 g/cm³", "Neighbours: Er has 8 O (4 at 2.30 and 4 at 2.39 Å) [distorted ErO₈ triangular dodecahedron]. P has 4 O at 1.56 Å. O has 1 P at 1.56 Å and 2 Er at 2.30 and 2.39 Å. The shortest Er–Er distance is 3.77 Å.", "Formation energy: −3.165 eV per atom, from hcp Er (space group P6_3/mmc), black P (space group Cmce; measured enthalpies usually start from red P or else from white P, which lies higher) and O₂ molecules.", "Magnetism: no moments survive from a start with parallel spins. Er's 4f moment is left out, since its 4f electrons are held in the core.", "Band gap (rVV10): 5.66 eV, direct, at Γ."]}, "run_times": {"this_calculation": ["VASP, rVV10 single point, 2 runs (12 atoms): 42 s (144 k-points) and 51 s (32 k-points, spin-polarised, light settings) on 16 vCPUs (AMD EPYC).", "The learned potential PET-OMat, finite-difference Hessian to precondition DFT's relaxation (12 atoms): 7 s on 4 vCPUs (AMD EPYC).", "VASP, rVV10 relaxation (12 atoms, 32 k-points, 3 steps): 54 s on 16 vCPUs (AMD EPYC).", "VASP, rVV10 single point with band energies (12 atoms, 4×4×4 k-mesh, bands at 78 k-points): 84 s on 16 vCPUs (AMD EPYC).", "Together these used 62 vCPU-minutes."]}}